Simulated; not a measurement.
{"step": "Co(iPr-amd)2* → Co(CH3CH(CH3)NC(CH2)NCH(CH3)CH3)(iPr-amd)* + H*", "abbreviations": {"iPr-amd": "N,N'-diisopropylacetamidinate, C8H17N2"}, "face": "CoSi₂(110)", "about": "Part of a network of reactions for the thermal atomic layer deposition of CoSi2 on itself. The slab was cut from the crystal at rev-vdW-DF2's lattice (a = 5.349 Å), and is 7.6 Å thick, with its lowest 60% of atoms held and Co and Si outermost. In rev-vdW-DF2 its surface energy is 16% above that of the lowest face that was tried, (111), at chemical potentials midway between those of the film's equilibria with its two neighbouring solids. In rev-vdW-DF2's tests of this slab with Cl, CO and an adatom, a finer k-mesh than the energies' moved an energy of adsorption by up to 0.03 eV (1.8%), a wider cell (where the site was the same) by 0.02 eV (1.3%), and more held layers by 0.03 eV (1.8%), where the percentages are of those energies' mean size.", "method": "Plane-wave PAW DFT in our DFT code. rev-vdW-DF2 made the structures and vibrations, from starts that learned potentials proposed, and r²SCAN+rVV10, optB88-vdW and RPBE are single points on those structures. optB88-vdW is close kin to rev-vdW-DF2, so their agreement shows little, and RPBE has no dispersion, so it binds large fragments too weakly. A star marks what is adsorbed. Each fragment is alone in its cell on a clean face, where a film that grows is crowded and rough. Energies are electronic, with no zero-point energy unless they say so. The slab is Co40Si80, with its lowest 72 atoms held, in a cell of 1.62 nm² by 27.5 Å, with a dipole correction. Its k-mesh is 2×2 shifted for structures and 2×2 shifted for energies, which are extrapolated from a Gaussian smearing of 0.2 eV. Each energy had a search for lower electronic states. rev-vdW-DF2's also tested for a magnet, and the other methods have spin only where it found one. Wavenumbers are with the slab held still, so by the reduced mass the stretch of a bond to one of its atoms is too low, by up to about half where that atom is much the lighter. Reactants and products are each at their lowest found, and apart, from runs that aren't among those timed here. For a metal complex that any cycle doses, a whole silane, H2, O2, O3 and N2O, that is only among the forms in which it lands from the gas. Free molecules and solids were relaxed in rev-vdW-DF2 too, in cells and meshes of their own, and each method has one cutoff for them and the slab. Atoms count as bonded within 1.22 times the sum of their covalent radii plus 0.1 Å, and hollows of different stacking aren't told apart.", "search": "The learned potential PET-MAD began 18 scans and 40 guesses with the bonds half made, and refined the lowest, which it also tried at 24 other places. Another learned potential climbed from 32 copies of the lowest tops. A second search began from a low pose of Co(iPr-amd)2* that DFT had relaxed, and DFT also tried pulling that apart. DFT tried 2 of the lowest paths, and a lower one may exist. Moves between sites and conformers are taken to be faster than the step. One calculator jumped between all these structures, which is the likely cause of any warning on its trajectory's energy.", "known_errors": ["Against 15 barriers of small molecules on Ru, Rh, Ir and NiAl, derived from measurements (three are those of functionals that match molecular beams, one of them RPBE), the mean absolute error was 0.41 eV (46% of the mean size) in rev-vdW-DF2, 0.50 (55%) in r²SCAN+rVV10, 0.35 (39%) in optB88-vdW and 0.16 (18%) in RPBE. On average rev-vdW-DF2 put the 7 from the gas 0.56 eV (77%) too low, the 5 splittings on the surface 0.29 eV (31%) too low and the 3 recombinations 0.28 eV (22%) too high. In rev-vdW-DF2, 29 differences between them of over 0.2 eV (0.87 on average) were 58% off, and 86% had the right sign. So rev-vdW-DF2 missed our pass mark (0.2 eV and 25%, with differences under 50% off and 85% right in sign). RPBE met it. Trends between faces are barely tested. No measured case had a halogen, a precursor or a large ligand, or was on Mo or a silicide.", "In all 26 whole reactions that were checked against tabulated enthalpies (of metal halides, carbonyls and RuO₄), all four methods put the way from the gaseous precursor to the film too far uphill, by a mean 1.6 to 1.9 eV a molecule (47% to 57% of the mean size). Their spread doesn't show this error, and how it's shared among the steps is unknown.", "A random 162 steps were searched again on PET-MAD alone, about three times as hard and from another seed. In rev-vdW-DF2 its top was over 0.1 eV lower (about 14% of a typical barrier) in 24, and that much higher in 11. Only 10 of the lower ones were converged saddles that lead to the products, and those were at most 0.5 eV lower.", "As a test of the program alone, VASP made r²SCAN+rVV10 single points on the same structures for 1099 steps of smaller fragments without spin. Its barriers differed from our DFT code's by a mean 0.004 eV (0.6% of their mean size), and by at most 0.03."], "outcome": "The top is a saddle that was converged on DFT's forces, with a negative curvature along its mode. DFT relaxations from its two sides gave the structures before and after it. Those could stop at 0.05 eV/Å, so either may be a shelf and no true minimum.", "top_above_the_reactants_eV": {"rev-vdW-DF2": 0.56, "r²SCAN+rVV10": 0.2, "optB88-vdW": 0.57, "RPBE": 0.8, "range": "0.60 eV, 113% of their mean size (0.37 eV without RPBE)"}, "top_above_the_free_molecule_eV": {"rev-vdW-DF2": -2.19, "r²SCAN+rVV10": -2.18, "optB88-vdW": -2.3, "RPBE": 1.74, "range": "4.04 eV, 192% of their mean size (0.12 eV without RPBE)", "signs": "differ, but only by RPBE's"}, "reaction_energy_eV": {"rev-vdW-DF2": -0.19, "r²SCAN+rVV10": -0.34, "optB88-vdW": -0.14, "RPBE": -0.18, "range": "0.20 eV, 94% of their mean size (0.20 eV without RPBE)", "signs": "agree"}, "rates": {"about": "By transition-state theory, at kT/h over the highest in free energy of the top and the two sides, with no tunnelling, diffusion or count of equivalent paths. Where two fragments meet, a constant is per site, and is to be multiplied by both coverages. The adsorbate's atoms vibrate harmonically on a rigid slab, with imaginary modes and those under 50 cm⁻¹ raised to that, which understates the entropy of what is loosely bound.", "°C": [200, 300, 400], "forward": {"rev-vdW-DF2_zero_point_change_to_the_top_eV": -0.12, "rev-vdW-DF2_prefactor_over_the_top_at_300_°C_per_s": "6.0e+11", "log10_rate_constant_per_s": {"rev-vdW-DF2": [7.1, 8.0, 8.5], "r²SCAN+rVV10": [11.0, 11.1, 11.2], "optB88-vdW": [6.9, 7.8, 8.4], "RPBE": [4.5, 5.8, 6.7], "range": [6.5, 5.3, 4.5], "range_without_RPBE": [4.1, 3.3, 2.8]}}, "backward": {"rev-vdW-DF2_zero_point_change_to_the_top_eV": 0.0, "rev-vdW-DF2_prefactor_over_the_top_at_300_°C_per_s": "5.9e+11", "log10_rate_constant_per_s": {"rev-vdW-DF2": [3.8, 5.2, 6.2], "r²SCAN+rVV10": [6.0, 7.1, 7.8], "optB88-vdW": [4.1, 5.5, 6.4], "RPBE": [1.3, 3.2, 4.5], "range": [4.7, 3.9, 3.3], "range_without_RPBE": [2.2, 1.9, 1.6]}}, "from_the_gas": {"about": "Of an ideal gas that is trapped at every collision, and then either leaves or takes this step, on 15 sites a nm².", "collisions_per_site_and_s_at_10_Pa": [4400.0, 4000.0, 3700.0], "log10_chance_per_collision": {"rev-vdW-DF2": [0.0, 0.0, 0.0], "r²SCAN+rVV10": [0.0, 0.0, 0.0], "optB88-vdW": [0.0, 0.0, 0.0], "RPBE": [-28.8, -25.6, -23.4], "range": [28.8, 25.6, 23.4], "range_without_RPBE": [0.0, 0.0, 0.0]}}}, "in_rev-vdW-DF2": {"apart": {"Co(iPr-amd)2*": "Co to 2 Co and 2 Si; N to 1 Co (×2)", "Co(CH3CH(CH3)NC(CH2)NCH(CH3)CH3)(iPr-amd)*": "Co to 2 Co and 2 Si; C to 1 Si; N to 1 Co (×2)", "H*": "H to 1 Co and 1 Si"}, "along_the_path": {"before": {"eV_against_the_top_on_the_structures_mesh": -0.3, "parting_C29–H31_Å": 1.1, "bonded": "Co to 1 Co and 1 Si; N to 1 Co; N to 1 Si"}, "top": {"eV_against_the_top_on_the_structures_mesh": 0.0, "parting_C29–H31_Å": 1.48, "bonded": "Co to 1 Co and 1 Si; N to 1 Co; C to 1 Co; H to 1 Co; N to 1 Si"}, "after": {"eV_against_the_top_on_the_structures_mesh": -0.36, "parting_C29–H31_Å": 2.24, "bonded": "Co to 1 Co and 1 Si; N to 1 Co; C to 1 Co; H to 1 Co and 1 Si; N to 1 Si"}}, "at_the_top": {"bonds_to_the_slab_Å": {"Co1–Si(s)": [2.3], "Co1–Co(s)": [2.53], "N7–Co(s)": [1.97], "C29–Co(s)": [2.2], "H31–Co(s)": [1.55], "N45–Si(s)": [1.93]}, "own_bonds_Å": {"C2–C6": 1.5, "Co1–N7": 1.96, "C6–N7": 1.42, "N7–C8": 1.51, "C8–C10": 1.53, "C8–C14": 1.54, "Co1–N18": 2.3, "C6–N18": 1.29, "N18–C19": 1.48, "C19–C21": 1.53, "C19–C25": 1.52, "C29–C33": 1.46, "Co1–N34": 2.15, "C33–N34": 1.31, "N34–C35": 1.49, "C35–C37": 1.53, "C35–C41": 1.52, "Co1–N45": 2.04, "C33–N45": 1.45, "N45–C46": 1.52, "C46–C48": 1.53, "C46–C52": 1.53}, "bader_charge_e": -0.73, "bader_charges_e": {"Co1": 0.65, "C2": 0.0, "C6": 0.95, "N7": -0.99, "C8": 0.3, "C10": 0.01, "C14": 0.01, "N18": -1.12, "C19": 0.34, "C21": 0.03, "C25": 0.01, "C29": -0.14, "C33": 0.83, "N34": -1.1, "C35": 0.32, "C37": 0.03, "C41": 0.02, "N45": -1.26, "C46": 0.29, "C48": 0.0, "C52": 0.01}, "work_function_eV": {"clean": 5.1, "with_it": 3.66}, "d_band_centre_of_the_bonded_atoms_when_clean_eV": -1.16, "moment_of_the_cell_μB": 0.89, "largest_move_of_a_slab_atom_Å": 0.34, "wavenumbers_cm-1": "858i 57 63 74 78 93 99 106 110 120 132 136 145 152 158 164 170 174 188 197 211 219 221 234 238 243 246 266 280 282 289 297 302 305 308 317 324 335 375 379 396 410 424 431 440 445 457 470 490 492 547 603 626 642 664 681 780 782 796 805 849 860 863 875 893 898 901 904 909 916 920 932 933 947 956 999 1006 1050 1076 1078 1096 1098 1104 1108 1113 1114 1118 1133 1135 1154 1156 1218 1219 1272 1279 1283 1284 1323 1328 1338 1341 1342 1345 1346 1351 1354 1359 1364 1365 1366 1376 1408 1415 1416 1423 1425 1428 1431 1433 1436 1437 1439 1442 1443 1448 1451 1454 1456 1461 1493 1588 1817 2791 2882 2882 2923 2934 2937 2944 2945 2947 2947 2951 2958 2973 2984 2994 2995 2999 2999 3002 3002 3005 3008 3009 3011 3012 3017 3022 3027 3036 3038 3039 3046 3079", "structure_Å": "Co1 0.00 0.00 1.97; C2 2.99 -2.47 3.16; H3 3.31 -2.32 4.20; H4 3.82 -2.20 2.50; H5 2.78 -3.55 3.02; C6 1.77 -1.65 2.84; N7 1.90 -0.35 2.28; C8 2.65 0.59 3.18; H9 2.50 1.57 2.69; C10 2.02 0.60 4.58; H11 2.50 1.37 5.20; H12 0.94 0.79 4.54; H13 2.18 -0.37 5.08; C14 4.16 0.38 3.32; H15 4.65 0.10 2.38; H16 4.61 1.33 3.65; H17 4.40 -0.39 4.07; N18 0.54 -1.96 3.04; C19 0.20 -3.28 3.63; H20 0.84 -4.04 3.13; C21 0.49 -3.28 5.13; H22 1.55 -3.10 5.36; H23 -0.10 -2.51 5.64; H24 0.22 -4.26 5.56; C25 -1.24 -3.67 3.37; H26 -1.94 -3.09 4.00; H27 -1.51 -3.51 2.32; H28 -1.39 -4.73 3.59; C29 -2.90 2.69 2.31; H30 -2.78 3.53 3.02; H31 -3.11 3.75 1.31; H32 -3.89 2.25 2.44; C33 -1.81 1.73 2.37; N34 -0.58 1.88 2.83; C35 -0.29 3.21 3.43; H36 -0.84 3.97 2.84; C37 -0.79 3.25 4.88; H38 -1.86 3.01 4.95; H39 -0.64 4.25 5.30; H40 -0.24 2.53 5.49; C41 1.17 3.65 3.37; H42 1.80 3.10 4.08; H43 1.59 3.56 2.36; H44 1.22 4.72 3.64; N45 -2.01 0.37 1.89; C46 -2.75 -0.52 2.88; H47 -2.59 -1.53 2.47; C48 -4.26 -0.29 2.98; H49 -4.51 0.60 3.56; H50 -4.76 -0.20 1.99; H51 -4.72 -1.17 3.47; C52 -2.16 -0.42 4.29; H53 -2.33 0.58 4.71; H54 -1.09 -0.64 4.31; H55 -2.68 -1.14 4.94; Co(s) 1.88 -0.30 0.31; Si(s) -0.30 -1.18 0.02; Co(s) -2.68 2.84 0.13; Si(s) -2.66 0.47 0.08"}}, "notes": ["Whatever has over nine atoms other than H is in a wider cell than the rest. Each energy is taken against its own cell's clean slab.", "In RPBE the reactant lies above the free molecule at this structure, so that method's rates here mean little."], "doubts": ["Some of these results are doubtful; see the notes after them."], "notes_on_the_results": {"doubts": ["Each method takes the free molecule at its own lowest spin, with 1 unpaired electron in rev-vdW-DF2, but 3 in r²SCAN+rVV10 and 3 in RPBE. On the surface they all began from rev-vdW-DF2's spin, so one that favours another may bind it too weakly, by up to several tenths of an eV."]}, "run_times": ["a search for a fragment's poses with the learned potential PET-MAD (175 atoms): 4,713 s on 16 vCPUs (AMD EPYC).", "a search for a step's saddles with the learned potential PET-MAD, 2 runs (175 atoms): 2,243 to 4,612 s each on 16 vCPUs (AMD EPYC, Intel Xeon).", "rev-vdW-DF2 search for a saddle and its ends in our DFT code, with the learned potential PET-MAD choosing the steps, 3 runs (175 atoms): 3,505 to 12,728 s each on 16 vCPUs (AMD EPYC, Intel Xeon).", "rev-vdW-DF2 relaxation of a slab in our DFT code (120 atoms): 55 s on 16 vCPUs (AMD EPYC).", "rev-vdW-DF2 single point on a slab in our DFT code, with a search for lower electronic states, 3 runs (120 to 175 atoms): 70 to 785 s each on 16 vCPUs (AMD EPYC, Intel Xeon).", "r²SCAN+rVV10 single point on a slab in our DFT code, with a search for lower electronic states, 2 runs (120 to 175 atoms): 239 to 857 s each on 16 vCPUs (AMD EPYC, Intel Xeon).", "optB88-vdW single point on a slab in our DFT code, with a search for lower electronic states, 2 runs (120 to 175 atoms): 33 to 642 s each on 16 vCPUs (AMD EPYC).", "RPBE single point on a slab in our DFT code, with a search for lower electronic states, 2 runs (120 to 175 atoms): 49 to 1,384 s each on 16 vCPUs (AMD EPYC, Intel Xeon).", "searches for saddles and their ends with a learned potential, and not DFT (175 atoms): 32 s on one shared H100.", "rev-vdW-DF2 force constants of an adsorbate by finite differences in our DFT code, 10 runs (175 atoms): 1,637 to 6,669 s each on 16 vCPUs (AMD EPYC, Intel Xeon)."]}